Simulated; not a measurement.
{"formula": "LiAmVF6", "space_group": "P-31c", "property": "band gap", "method": {"name": "HSE06, without phonons or spin–orbit coupling", "program": "our DFT code", "known_error": "We have no test on such magnets, and in our tests on four magnetic dioxides of actinides HSE06 missed the measured gap by 0.3 eV on average."}, "notes": ["The least direct gap is taken within one spin.", "With americium this gap may depend on the code: in our one test, of its diiodide, VASP's was 0.4 eV narrower than our DFT code's.", "HSE06's band edges were sought on its k-mesh, at points where the ground state's bands lie at or near their edges, and where its own levels pointed to a narrower gap. So a place that symmetry doesn't fix is usually taken from those bands, and is only rough.", "HSE06 can hold up moments and open a false gap in a compound that is really a metal, as many with one d electron or a mixed valence are.", "HSE06 with spin–orbit coupling isn't set up here for magnets.", "Spin–orbit coupling, which is left out, splits a partly filled f shell, and may change this gap markedly.", "Coordinates of k are in the reciprocal axes of the conventional cell.", "The remaining notes are on the crystal's structure and ground state.", "Nearly all the compounds of Am from which the hull is built are copies of like elements' compounds, so a missing competing phase is likelier than usual.", "A partly filled 5f shell has several states in r²SCAN, and a calculation can end in one that is up to 0.1 eV per atom above the lowest, with another gap and another ranking of the magnetic orders. In our tests against measurement, r²SCAN bound trivalent americium too weakly, by about 0.8 eV for each Am atom, and tetravalent by 0.4. So it can make americium divalent where it really isn't.", "The ground state's moments on americium are the spins alone, without the orbital moments that spin–orbit coupling brings. In trivalent americium, the usual kind, the orbital moment cancels the spin, so americium may really have no moment.", "r²SCAN puts the filled 5f levels of americium too high and the empty ones too low, which can close a gap, and then makes its magnetic order unreliable.", "The ground state's two gaps alone don't show whether spin–orbit coupling has inverted the bands.", "r²SCAN+U can choose the wrong magnetic order, or give one to a crystal that really has none."], "caution": "The crystal's structure or ground state is in some doubt; see the notes after the results.", "structure": {"cell": {"a": 5.213, "c": 10.28}, "sites": [["Li", "2c", "1/3", "2/3", 0.25], ["Am", "2b", 0, 0, 0], ["V", "2d", "2/3", "1/3", 0.25], ["F", "12i", -0.0007, 0.3562, 0.64]], "relaxed_in": "r²SCAN+U (U = 1 eV on V)", "starting_structure": "a guess, made by putting other elements into another crystal's structure, with its cell estimated from like compounds, by learned potentials and a fit to DFT's volumes"}, "values": {"band_gap_eV": 0.64, "gap_type": "indirect, but nearly direct", "valence_top_at": "near k = (0.27, 0.11, 0.14)", "conduction_bottom_at": "Γ", "least_direct_gap_eV": 0.65, "least_direct_gap_at": "Γ", "band_gap_with_spin_orbit_eV": null, "sizes_of_the_largest_moments_within_atomic_spheres_μB": {"Am": 5.55, "V": 2.17}}, "ground_state": {"method": "r²SCAN+U", "program": "our DFT code", "energy_above_hull_meV_per_atom": 49, "band_gap_eV": 0.0, "band_gap_with_spin_orbit_eV": 0.06, "magnetic_order": "ferromagnetic", "kind_of_order_is_decided_in_this_method": false}, "notes_on_the_results": {"notes": ["Both edges belong to the majority spin.", "The structure was relaxed as a metal's, since r²SCAN+U leaves it no gap.", "The remaining notes are on the crystal's structure and ground state.", "The magnetic order is undecided, since the lowest states are too close to rank with confidence.", "In its magnetic order, a distortion strains the crystal by up to 0.5% and shifts atoms by up to 0.02 Å, which is averaged out in the structure that is given.", "The crystal comes out as a metal with its U, which suits insulators: a U favours moments, and an order of charges or orbitals that would open a gap can be missed."]}, "run_times": {"this_property": ["Our DFT code, HSE06 single point with band energies, 3 runs (18 atoms, 75 k-points, spin-polarised): from 16 min to 24 min (both of those: bands at 13 k-points) on 16 vCPUs (Intel Xeon), summing to 61 min.", "Our DFT code, PBEsol+U single point, 2 runs (18 atoms, 12 k-points, spin-polarised): 11 s to 3.0 min each on 4 vCPUs (Intel Xeon).", "Our DFT code, PBEsol+U search for the lowest filling of the orbitals (18 atoms, 12 k-points, spin-polarised, light settings): 3.8 min on 4 vCPUs (Intel Xeon).", "Together these used 17 vCPU-hours."]}}